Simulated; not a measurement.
{"formula": "SrIrPtAl2", "space_group": "P4/nmm", "property": "plasma frequency and Fermi velocity", "method": {"name": "r²SCAN", "program": "The DFT code and BoltzTraP2 26.3.1", "known_error": "In our tests on 28 metals, its plasma frequencies missed the measured ones by 13% in the median and were mostly too high, most of all in the magnets Fe and FeSn, at 1.7 and 2.6 times the measured."}, "notes": ["BoltzTraP2 interpolated the bands from 660 irreducible k-points. The sums over the Fermi surface are at 300 K, without spin–orbit coupling. The plasma frequency is Drude's, unscreened. All electrons are taken to have one mean free path λ, which isn't calculated. Correlations that make electrons heavier are left out."], "structure": {"origin_choice": 2, "cell": {"a": 4.346, "c": 10.239}, "sites": [["Sr", "2c", 0.25, 0.25, 0.2368], ["Ir", "2a", 0.75, 0.25, 0], ["Pt", "2c", 0.25, 0.25, 0.6283], ["Al", "2b", 0.75, 0.25, 0.5], ["Al", "2c", 0.25, 0.25, 0.8847]], "relaxed_in": "r²SCAN", "starting_structure": "a calculated one from the Open Quantum Materials Database"}, "values": {"plasma_frequency_eV": 4.46, "rms_fermi_velocity_1e5_m_per_s": 6.3, "resistivity_times_mean_free_path_1e-16_ohm_m2": 16.0, "lowest_plasma_frequency_eV": 3.12, "highest_plasma_frequency_eV": 5.0, "resistivity_times_mean_free_path_along_best_axis_1e-16_ohm_m2": 12.7, "resistivity_times_mean_free_path_along_worst_axis_1e-16_ohm_m2": 33.9}, "ground_state": {"method": "r²SCAN", "program": "dft", "energy_above_hull_meV_per_atom": 31, "magnetic_order": "none"}, "notes_on_the_results": {"notes": ["The plasma frequency is 5.00 eV in the ab plane and 3.12 along c, with a root mean square of 4.46. On their own k-mesh, these sums have 0.37 states per eV and atom at the Fermi level.", "The resistivity times λ is 12.7 × 10⁻¹⁶ Ω m² in the ab plane and 33.9 along c, with a harmonic mean of 16.0."]}, "run_times": {"this_property": ["r²SCAN single point with band energies (10 atoms, 256 k-points, bands at 50 k-points): 19 s on 4 vCPUs (AMD EPYC).", "r²SCAN single point with band energies, 6 runs (10 atoms, 256 k-points): from 9 s (bands at 126 k-points) to 20 s (bands at 660 k-points) on 16 vCPUs (AMD EPYC), summing to 87 s.", "BoltzTraP2, band interpolation and Boltzmann transport, 4 runs (10 atoms, 7 bands): from 5 s (50 irreducible k-points) to 10 s (660 irreducible k-points) on 4 vCPUs (AMD EPYC), summing to 28 s.", "Together these used 26 vCPU-minutes."]}}